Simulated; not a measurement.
{"formula": "SnVO4", "space_group": "I4_1md", "property": "phonon spectrum", "method": {"name": "harmonic phonons by finite displacements in r²SCAN+U", "program": "The DFT code for the forces and phonopy 4.13 for the dynamical matrices, with our own scripts for the force constants, their interpolation and the sums", "known_error": "In our tests of r²SCAN on magnetic insulators, mostly with a U, the highest optical frequency at Γ, without any longitudinal shift, was typically 1% from the measured one and at worst 35% (17 crystals), and the entropy, which lacks the spins' part, up to 22% too low (4). Those tests had phonopy's usual interpolation, and not this one, which hasn't been tested against measurement. It's least sure for the softest sound waves, which it can make too stiff or too soft, and so for the displacements, above all in layers, chains or molecules."}, "notes": ["The force constants are from frozen waves at 6 distinct wavevectors, on a superlattice that is at least 11 Å across.", "Its magnetic state has less symmetry than its space group, as has any distortion that comes with it, which can split modes, and where it makes two kinds of one named point, the softer is listed.", "The LO–TO splitting is from Born charges and ε∞ found by perturbation theory with PBEsol+U, on the crystal as relaxed in PBEsol+U, with a U of 2.4 eV on V, so the longitudinal modes and the highest frequency are less sure than the rest.", "The sums over the modes are given whether or not the crystal survives to each temperature, and leave out anharmonicity, thermal expansion and the spins' part.", "An instability between the calculated wavevectors could be missed, as could a weak one to a uniform strain.", "The Debye temperature is that of a Debye spectrum with the same mean frequency, and can lie far from the usual one, which rests on the sound waves.", "Wavevectors q are in the reciprocal axes of the conventional cell.", "The values leave out spin–orbit coupling.", "The remaining notes are on the crystal's structure and ground state.", "r²SCAN+U can choose the wrong magnetic order, or give one to a crystal that really has none.", "A U can give moments to a compound with one d electron that really has none, as it does the metal SrVO₃, and VO₂, whose ions really pair."], "structure": {"cell": {"a": 6.512, "c": 6.205}, "sites": [["Sn", "4a", 0, 0, 0], ["V", "4a", 0, 0, 0.4978], ["O", "8b", 0, 0.1907, 0.2625], ["O", "8b", 0, 0.2027, 0.742]], "relaxed_in": "r²SCAN+U (U = 1 eV on V)", "starting_structure": "a calculated one from the Alexandria database"}, "values": {"has_imaginary_modes": false, "highest_frequency_cm-1": 800, "optical_frequencies_at_gamma_cm-1": [92, 95, 143, 146, 146, 148, 235, 235, 259, 260, 280, 281, 283, 358, 359, 370, 384, 422, 432, 432, 452, 482, 483, 487, 519, 542, 542, 598, 654, 654, 706, 735, 796], "frequencies_at_zone_boundary_cm-1": {"q = (0, 0, 1)": [57, 58, 126, 126, 158, 158, 191, 192, 262, 263, 286, 286, 300, 300, 325, 325, 332, 333, 360, 361, 432, 434, 456, 457, 490, 491, 523, 524, 594, 595, 659, 659, 674, 674, 774, 774], "q = (1/2, 0, 1/2)": [69, 102, 109, 152, 168, 191, 203, 205, 223, 232, 271, 272, 280, 301, 304, 308, 318, 345, 358, 379, 383, 413, 448, 467, 494, 502, 515, 530, 555, 586, 638, 653, 699, 721, 761, 780], "q = (1/2, 1/2, 0)": [119, 119, 139, 139, 152, 152, 185, 185, 223, 224, 274, 274, 285, 286, 297, 297, 361, 361, 394, 394, 419, 420, 464, 464, 486, 488, 505, 505, 583, 583, 653, 654, 688, 689, 795, 795]}, "dispersion_cm-1": {"(ζ, 0, 0)": {"ζ = 0": [0, 0, 0, 92, 141, 143, 147, 148, 234, 235, 255, 260, 280, 281, 283, 355, 359, 370, 384, 397, 422, 432, 452, 468, 483, 487, 519, 527, 542, 543, 598, 654, 706, 735, 763, 796], "ζ = 1/2*": [56, 97, 136, 149, 156, 161, 172, 199, 200, 243, 257, 275, 285, 296, 298, 321, 346, 369, 383, 384, 409, 445, 449, 470, 486, 489, 495, 531, 568, 583, 631, 657, 686, 709, 772, 797], "ζ = 1": [57, 58, 126, 126, 158, 158, 191, 192, 262, 263, 286, 286, 300, 300, 325, 325, 332, 333, 360, 361, 432, 434, 456, 457, 490, 491, 523, 524, 594, 595, 659, 659, 674, 674, 774, 774]}, "(ζ, ζ, 0)": {"ζ = 0": [0, 0, 0, 93, 141, 143, 146, 148, 234, 235, 255, 259, 280, 281, 283, 354, 359, 370, 384, 397, 422, 432, 452, 468, 483, 487, 519, 527, 542, 543, 598, 654, 706, 735, 762, 796], "ζ = 1/4*": [76, 100, 120, 122, 149, 154, 161, 173, 199, 214, 264, 266, 282, 291, 305, 333, 340, 376, 392, 403, 407, 436, 452, 472, 475, 492, 502, 526, 564, 566, 610, 655, 698, 718, 778, 799], "ζ = 1/2": [119, 119, 139, 139, 152, 152, 185, 185, 223, 224, 274, 274, 285, 286, 297, 297, 361, 361, 394, 394, 419, 420, 464, 464, 486, 488, 505, 505, 583, 583, 653, 654, 688, 689, 795, 795]}, "(0, 0, ζ)": {"ζ = 0": [0, 0, 0, 92, 95, 143, 146, 147, 148, 235, 235, 259, 260, 280, 283, 358, 359, 369, 384, 394, 422, 432, 432, 452, 482, 483, 519, 542, 542, 592, 654, 654, 674, 706, 743, 796], "ζ = 1/2*": [74, 75, 103, 103, 196, 201, 207, 207, 220, 232, 232, 289, 289, 290, 292, 294, 331, 357, 357, 395, 402, 411, 412, 464, 498, 498, 535, 535, 538, 614, 652, 652, 657, 710, 759, 781], "ζ = 1": [57, 58, 126, 126, 158, 158, 191, 192, 262, 263, 286, 286, 300, 300, 325, 325, 332, 333, 360, 361, 432, 434, 456, 457, 490, 491, 523, 524, 594, 595, 659, 659, 674, 674, 774, 774]}}, "density_of_states": {"bin_width_cm-1": 40, "percent_of_modes": [0, 2, 5, 6, 7, 8, 6, 9, 7, 7, 4, 5, 8, 4, 5, 2, 4, 4, 2, 5]}, "mean_frequency_cm-1": 388, "mean_frequency_by_element_cm-1": {"Sn": 211, "V": 285, "O": 457}, "debye_temperature_of_the_mean_frequency_K": 744, "widest_gap_cm-1": 8, "branch_groups": [{"branches": 34, "range_cm-1": [0, 735], "kinetic_energy_percent": {"O": 65, "Sn": 18, "V": 18}}, {"branches": 2, "range_cm-1": [743, 800], "kinetic_energy_percent": {"O": 95}}], "zero_point_energy_meV_per_atom": 72.1, "vibrational_free_energy_meV_per_atom": {"50 K": 72, "100 K": 71, "200 K": 64, "298 K": 50, "600 K": -28, "1000 K": -186}, "vibrational_entropy_J_per_K_mol_atoms": {"50 K": 0.7, "100 K": 3.4, "200 K": 10.4, "298 K": 17.0, "600 K": 31.6, "1000 K": 43.7}, "isochoric_heat_capacity_J_per_K_mol_atoms": {"50 K": 1.9, "100 K": 6.4, "200 K": 14.1, "298 K": 18.4, "600 K": 22.9, "1000 K": 24.2}, "isochoric_specific_heat_at_298_K_J_per_g_K": 0.473, "mean_on_site_force_constant_N_per_m": {"Sn": 427, "V": 306, "O": 228}, "rms_displacement_along_one_axis_at_298_K_Å": {"Sn": 0.057, "V": 0.071, "O": 0.072}, "rms_displacement_along_one_axis_at_0_K_Å": {"Sn": 0.03, "V": 0.04, "O": 0.053}, "rms_displacement_by_axis_at_298_K_Å": {"Sn": {"c": 0.052, "perpendicular to c": 0.059}, "V": {"c": 0.058, "perpendicular to c": 0.076}, "O": {"c": 0.065, "perpendicular to c": 0.075}}}, "ground_state": {"method": "r²SCAN+U", "program": "dft", "energy_above_hull_meV_per_atom": 40, "magnetic_order": "antiferromagnetic"}, "notes_on_the_results": {"notes": ["For the interpolation, each force constant, apart from the dipoles' part, which is summed by Ewald's method, is shared among its pair's periodic images, with weights that fall as the seventh power of their distance, and the shares are then adjusted to meet Born and Huang's conditions of rotational invariance and zero stress. That leaves the modes at the superlattice's own wavevectors as they were calculated.", "The optical frequencies at Γ are without the shift of the longitudinal modes, which takes none above the highest.", "The zone's boundary is listed only where a wave doubles the cell. The softest mode there has 52% of its kinetic energy on Sn and 42% on V, and moves the atoms mostly perpendicular to c. V moves furthest.", "The forces are those of its calculated antiferromagnetic order at 0 K.", "The dispersion's lines are in the reciprocal axes of the conventional cell, and run from Γ up to the wave that doubles the primitive cell. A point with * is interpolated, which is least sure for the lowest branches, and can make a real mode imaginary, or an imaginary one real. At ζ = 0 the longitudinal modes have their shift for that direction. The moments make some equivalent directions unlike. Each line is only one of those, and its indices don't say which.", "The remaining notes are on the crystal's structure and ground state.", "Another structure of this formula, one from the Materials Project in space group Cmmm, lies 13 meV per atom below the crystal."]}, "run_times": {"this_property": ["r²SCAN+U single point, 183 runs (spin-polarised): from 20 s (24 atoms, 108 k-points) to 1.7 min (48 atoms, 54 k-points) on 16 vCPUs (AMD EPYC), summing to 2.7 h.", "PBEsol+U single point, 4 runs (24 atoms, spin-polarised): from 14 s (18 k-points, light settings) to 20 s (32 k-points) on 4 vCPUs (AMD EPYC), summing to 66 s.", "PBEsol+U single point (24 atoms, 144 k-points, spin-polarised): 19 s on 16 vCPUs (AMD EPYC).", "PBEsol+U search for the lowest filling of the orbitals, 2 runs (24 atoms, 16 k-points, spin-polarised, light settings): 14 to 72 s each on 4 vCPUs (AMD EPYC).", "PBEsol+U relaxation (24 atoms, 32 k-points, spin-polarised, 6 steps): 18 s on 16 vCPUs (AMD EPYC).", "PBEsol+U single point with band energies, 2 runs (24 atoms, 144 k-points, spin-polarised): 34 s (bands at 50 k-points) and 38 s (bands at 89 k-points) on 16 vCPUs (AMD EPYC).", "PBEsol+U DFPT permittivity and Born charges with their ground state (24 atoms, 96 k-points, 384-point k-mesh for the field's response in a reduced basis, spin-polarised): 11 min on 16 vCPUs (AMD EPYC).", "phonopy, phonon spectrum and thermal properties from given force constants (12 atoms): 7 s on 4 vCPUs (AMD EPYC).", "phonopy, phonon spectrum and thermal properties from given force constants (12 atoms): 43 s on 1 vCPU (Intel Xeon).", "phonopy, phonon density of states from given force constants (12 atoms): 19 s on 1 vCPU (Intel Xeon).", "phonopy, phonon dispersion from given force constants (12 atoms): 1 s on 1 vCPU (Intel Xeon).", "Together these used 47 vCPU-hours."]}}